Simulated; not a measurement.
{"formula": "Ca6Mg2P", "space_group": "Fm-3m", "property": "orbital make-up of the electronic states", "method": {"name": "r²SCAN, with Löwdin's projections of the states", "program": "our DFT code", "known_error": "In our tests on 61 crystals, our DFT code and VASP agreed within 0.05 eV on a centre and 1 point on a share nine times in ten, but another choice of orbitals often changes a share by 10 to 60% of itself, and typically moves a centre by 0.1 eV, or by 0.3 for an early metal's d and 0.7 for a metal's p."}, "notes": ["Our DFT code projects the states on free atoms' orbitals, made orthogonal by Löwdin's method, and our own script averages over energy, so counts and shares are approximate.", "A shell's centre is the mean energy of the middle 80% of its filled states, over all its element's atoms, and its marks are the means around their 10% and 90% points. Its count includes its share of the bonds, so a formally empty shell has one too.", "Energies are from the Fermi level, and states are counted down to −17 eV. A shell may have gaps between its marks, so its centre is a mean and needn't be a level. Weight in a distant band can pull a mark far out, and the centre too.", "Densities of states are of both spins, and are converged to about 5%, except beside narrow peaks and in dips. Those at the Fermi level are averaged over about 0.1 eV, so beside a steep edge they take in its tail.", "The empty d shell of Ca is projected on for the shares, and not for the counts.", "The d shell of Ca is wide enough to take in part of the neighbours' states, so its weight at the Fermi level can be too high."], "caution": "Some of these results are doubtful; see the notes after them.", "values": {"filled_shells": {"P 3p": {"electrons_per_atom": 5.1, "centre_eV": -2.8, "lower_mark_eV": -3.5, "upper_mark_eV": -1.4}}, "states_at_the_fermi_level_per_eV_per_atom": 0.77, "mean_states_per_eV_per_atom_in_ranges_from_the_fermi_level": {"−1.5 to 0 eV": 0.57, "−0.3 to 0 eV": 0.74, "0 to 0.3 eV": 0.8, "0 to 1.5 eV": 0.88}, "shares_at_the_fermi_level_percent": {"Ca 3d": 58, "P 3p": 1, "the rest": 41}, "states_at_the_fermi_level_per_eV_per_atom_of_its_element": {"Ca 3d": 0.67, "P 3p": 0.09}}, "structure": {"cell": {"a": 10.866}, "sites": [["Ca", "24e", 0.253, 0, 0], ["Mg", "8c", 0.25, 0.25, 0.25], ["P", "4a", 0, 0, 0]], "relaxed_in": "r²SCAN", "starting_structure": "a calculated one from the Alexandria database"}, "ground_state": {"method": "r²SCAN", "program": "our DFT code", "energy_above_hull_meV_per_atom": 81, "magnetic_order": "ferromagnetic", "kind_of_order_is_decided_in_this_method": false}, "notes_on_the_results": {"notes": ["Within 1.5 eV of the Fermi level the density of states, per eV and atom and averaged over about 0.1 eV, is highest (1.37) at the upper end of that range. Within 1.5 eV of the Fermi level it is lowest (0.24) at the lower end of that range.", "The rest of the states lies in shells that aren't named, such as most elements' outer s, or in no orbital, as between the atoms. At the Fermi level it is so large that the named shells are a poor description. Most metals' empty p shells aren't projected on, so their neighbours' counts and shares take in part of that weight.", "The remaining notes are on the crystal's structure and ground state.", "The magnetic order is undecided, since no order with opposed spins was tried. DFT often gives a metal weak moments that the real one lacks, so this one's may not be real."]}, "run_times": {"this_property": ["Our DFT code, r²SCAN single point with density of states, 2 runs (9 atoms, 6×6×6 k-mesh, 11×11×11 k-mesh for the density of states, spin-polarised): 24 to 31 s each on 16 vCPUs (AMD EPYC).", "Of these, the runs added for the analysis of the shells (methods run: r²SCAN) used 6.4 vCPU-minutes.", "Of these, the runs added for the analysis of the Fermi level (methods run: r²SCAN) used 8.3 vCPU-minutes.", "A calculation may also rest on runs that weren't added for it."]}}